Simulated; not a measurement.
{"material": "amorphous Ca₀.₇Ti₀.₃O₀.₇₉N₀.₃₄ on GaN", "family": "amorphous insulators on GaN and silicon carbide", "design": {"channel": "GaN", "host": "Ca", "guest": "Ti", "share": 0.3, "nitrogen": 0.3}, "what": "one periodic stack of amorphous Ca₀.₇Ti₀.₃O₀.₇₉N₀.₃₄ and GaN(0001), with two interfaces", "formula": "Ca40Ga120Ti17H18N142O50", "method": "Quenched from the melt with the learned potential PET-MAD, and partly relaxed in r²SCAN with the channel's inner planes held. The barriers use this stack's line-up, HSE06 edges for the channel, and dielectric-dependent PBE0 edges for the vibrating glass. The channel is two mirrored halves, whose backs are capped with hydrogen and face each other across a gap.", "check_against_measurements": {"summary": "Barriers for holes were compared with 18 photoemission values from three groups, mostly of simple oxides on GaN. A change of insulator within one group's values was 0.63 eV off, against 1.03 eV for predicting no change, but among the metal oxides alone it was hardly better than predicting no change. Barriers for electrons failed the same check (1.6 eV off, no better than no change), and oxynitrides, the interface's own dipole and the other properties are unchecked.", "properties": {"barrier for holes": {"bar": "missed, with an error in a change of 0.63 eV, where 0.5 was allowed and predicting no change gives 1.03", "least_change_taken_as_resolved": "0.65 eV"}}, "failed": {"barrier for electrons": "an error in a change of 1.63 eV, against a bar of 0.50 and 1.60 for predicting no change"}}, "known_limit": "Against 12 measured cases on GaN and SiC, ten of this method's conduction edges were within about 0.8 eV, as often high as low. MgO's was about 3 eV too low, and that of an oxide of Al and Ti 1.5 eV too high. So a change in the barrier for electrons between insulators was no better than predicting none.", "caveats": ["By our own rule, a cell is partly crystallised if its cations' strongest Bragg peak is over half a perfect crystal's. Glassy ones have 0.15 to 0.4 of it, and some lie between.", "The hybrid's gaps of these glasses can miss those of real films by about 2 eV either way. Silica's is 9.9 eV against a measured 8.9 (Afanas'ev and Stesmans, 2000), and MgO's barriers on GaN are 2.3 eV for holes and 0.1 for electrons, against a measured 1.2 and 2.8 (Supardan and colleagues, 2019)."], "quench_ps": 13.8, "partly_crystallised": false, "strongest_bragg_peak_of_the_cations": 0.211, "barriers_ev": {"electrons": 1.203, "holes": -0.192}, "r2scan_gap_at_one_k_point_ev": 0.725, "largest_force_left_ev_angstrom": 0.099, "structure_from_learned_potential": {"lattice_angstrom": [[9.567, 5.524, 0.0], [-9.567, 5.524, 0.0], [0.0, 0.0, 50.244]], "sites_fractional": [["Ga", 0.0009, 0.4947, 0.5597], ["Ga", 0.1651, 0.8314, 0.5504], ["Ga", 0.004, 0.0075, 0.5608], ["Ga", 0.1761, 0.3344, 0.5569], ["Ga", 0.3354, 0.6702, 0.5587], ["Ga", 0.3343, 0.1636, 0.5618], ["Ga", 0.5015, 0.504, 0.5578], ["Ga", 0.6678, 0.8301, 0.5601], ["Ga", 0.5048, 0.9983, 0.5602], ["Ga", 0.6706, 0.329, 0.5595], ["Ga", 0.8344, 0.6631, 0.56], ["Ga", 0.8311, 0.1626, 0.5488], ["N", 0.1641, 0.6628, 0.5452], ["N", 0.3355, 0.9993, 0.5462], ["N", 0.1718, 0.165, 0.546], ["N", 0.3355, 0.5033, 0.5444], ["N", 0.5038, 0.8335, 0.5456], ["N", 0.5011, 0.3315, 0.5477], ["N", 0.671, 0.6661, 0.5458], ["N", 0.8351, 0.9966, 0.5453], ["N", 0.6653, 0.1646, 0.5442], ["N", 0.8354, 0.4974, 0.5462], ["N", 0.9988, 0.8366, 0.5464], ["N", 0.0037, 0.3292, 0.545], ["Ga", 0.1667, 0.6641, 0.5059], ["Ga", 0.336, 0.0027, 0.5065], ["Ga", 0.1676, 0.1659, 0.5072], ["Ga", 0.3343, 0.5009, 0.5063], ["Ga", 0.5009, 0.8335, 0.5072], ["Ga", 0.4998, 0.3331, 0.5079], ["Ga", 0.667, 0.6664, 0.5071], ["Ga", 0.8332, 0.9964, 0.506], ["Ga", 0.6639, 0.1667, 0.5054], ["Ga", 0.8333, 0.4997, 0.5074], ["Ga", 0.9972, 0.8335, 0.5065], ["Ga", 0.0028, 0.3353, 0.5057], ["N", 0.0, 0.5, 0.494], ["N", 0.1667, 0.8333, 0.494], ["N", 0.0, 0.0, 0.494], ["N", 0.1667, 0.3333, 0.494], ["N", 0.3333, 0.6667, 0.494], ["N", 0.3333, 0.1667, 0.494], ["N", 0.5, 0.5, 0.494], ["N", 0.6667, 0.8333, 0.494], ["N", 0.5, 0.0, 0.494], ["N", 0.6667, 0.3333, 0.494], ["N", 0.8333, 0.6667, 0.494], ["N", 0.8333, 0.1667, 0.494], ["Ga", 0.0, 0.5, 0.455], ["Ga", 0.1667, 0.8333, 0.455], ["Ga", 0.0, 0.0, 0.455], ["Ga", 0.1667, 0.3333, 0.455], ["Ga", 0.3333, 0.6667, 0.455], ["Ga", 0.3333, 0.1667, 0.455], ["Ga", 0.5, 0.5, 0.455], ["Ga", 0.6667, 0.8333, 0.455], ["Ga", 0.5, 0.0, 0.455], ["Ga", 0.6667, 0.3333, 0.455], ["Ga", 0.8333, 0.6667, 0.455], ["Ga", 0.8333, 0.1667, 0.455], ["N", 0.1667, 0.6667, 0.4423], ["N", 0.3333, 1.0, 0.4423], ["N", 0.1667, 0.1667, 0.4423], ["N", 0.3333, 0.5, 0.4423], ["N", 0.5, 0.8333, 0.4423], ["N", 0.5, 0.3333, 0.4423], ["N", 0.6667, 0.6667, 0.4423], ["N", 0.8333, 1.0, 0.4423], ["N", 0.6667, 0.1667, 0.4423], ["N", 0.8333, 0.5, 0.4423], ["N", 0.0, 0.8333, 0.4423], ["N", 1.0, 0.3333, 0.4423], ["Ga", 0.1667, 0.6667, 0.4034], ["Ga", 0.3333, 1.0, 0.4034], ["Ga", 0.1667, 0.1667, 0.4034], ["Ga", 0.3333, 0.5, 0.4034], ["Ga", 0.5, 0.8333, 0.4034], ["Ga", 0.5, 0.3333, 0.4034], ["Ga", 0.6667, 0.6667, 0.4034], ["Ga", 0.8333, 1.0, 0.4034], ["Ga", 0.6667, 0.1667, 0.4034], ["Ga", 0.8333, 0.5, 0.4034], ["Ga", 0.0, 0.8333, 0.4034], ["Ga", 1.0, 0.3333, 0.4034], ["N", 0.0, 0.5, 0.3906], ["N", 0.1667, 0.8333, 0.3906], ["N", 0.0, 0.0, 0.3906], ["N", 0.1667, 0.3333, 0.3906], ["N", 0.3333, 0.6667, 0.3906], ["N", 0.3333, 0.1667, 0.3906], ["N", 0.5, 0.5, 0.3906], ["N", 0.6667, 0.8333, 0.3906], ["N", 0.5, 0.0, 0.3906], ["N", 0.6667, 0.3333, 0.3906], ["N", 0.8333, 0.6667, 0.3906], ["N", 0.8333, 0.1667, 0.3906], ["Ga", 0.0, 0.5, 0.3517], ["Ga", 0.1667, 0.8333, 0.3517], ["Ga", 0.0, 0.0, 0.3517], ["Ga", 0.1667, 0.3333, 0.3517], ["Ga", 0.3333, 0.6667, 0.3517], ["Ga", 0.3333, 0.1667, 0.3517], ["Ga", 0.5, 0.5, 0.3517], ["Ga", 0.6667, 0.8333, 0.3517], ["Ga", 0.5, 0.0, 0.3517], ["Ga", 0.6667, 0.3333, 0.3517], ["Ga", 0.8333, 0.6667, 0.3517], ["Ga", 0.8333, 0.1667, 0.3517], ["N", 0.1667, 0.6667, 0.3389], ["N", 0.3333, 1.0, 0.3389], ["N", 0.1667, 0.1667, 0.3389], ["N", 0.3333, 0.5, 0.3389], ["N", 0.5, 0.8333, 0.3389], ["N", 0.5, 0.3333, 0.3389], ["N", 0.6667, 0.6667, 0.3389], ["N", 0.8333, 1.0, 0.3389], ["N", 0.6667, 0.1667, 0.3389], ["N", 0.8333, 0.5, 0.3389], ["N", 0.0, 0.8333, 0.3389], ["N", 1.0, 0.3333, 0.3389], ["H", 0.3333, 1.0, 0.3186], ["H", 0.1667, 0.1667, 0.3186], ["H", 0.3333, 0.5, 0.3186], ["H", 0.5, 0.8333, 0.3186], ["H", 0.6667, 0.6667, 0.3186], ["H", 0.6667, 0.1667, 0.3186], ["H", 0.8333, 0.5, 0.3186], ["H", 0.0, 0.8333, 0.3186], ["H", 1.0, 0.3333, 0.3186], ["Ga", 0.0082, 0.5112, 0.9998], ["Ga", 0.1662, 0.8396, 0.9958], ["Ga", 0.9902, 0.9925, 0.9978], ["Ga", 0.1413, 0.3172, 0.9998], ["Ga", 0.3329, 0.6682, 0.0073], ["Ga", 0.3336, 0.1732, 0.9972], ["Ga", 0.4945, 0.5047, 0.0012], ["Ga", 0.6768, 0.8463, 0.0007], ["Ga", 0.5024, 0.0058, 0.9989], ["Ga", 0.6739, 0.3432, 0.9988], ["Ga", 0.8337, 0.6732, 0.0098], ["Ga", 0.8503, 0.1757, 0.0009], ["N", 0.1713, 0.6788, 0.0127], ["N", 0.3344, 0.005, 0.0112], ["N", 0.1616, 0.1617, 0.0113], ["N", 0.3201, 0.4922, 0.012], ["N", 0.5037, 0.8368, 0.0116], ["N", 0.5031, 0.3401, 0.0114], ["N", 0.6639, 0.6719, 0.0134], ["N", 0.8372, 0.007, 0.0145], ["N", 0.6744, 0.1725, 0.0101], ["N", 0.8389, 0.5069, 0.0135], ["N", 0.0049, 0.8377, 0.0134], ["N", 0.9994, 0.3463, 0.0151], ["Ga", 0.1648, 0.6685, 0.0523], ["Ga", 0.3329, 0.0006, 0.0506], ["Ga", 0.1665, 0.1655, 0.051], ["Ga", 0.3307, 0.4966, 0.0525], ["Ga", 0.5023, 0.8362, 0.0525], ["Ga", 0.4999, 0.3326, 0.0511], ["Ga", 0.6643, 0.6672, 0.0533], ["Ga", 0.8351, 0.0015, 0.0526], ["Ga", 0.6681, 0.1675, 0.051], ["Ga", 0.8339, 0.4979, 0.0528], ["Ga", 0.0046, 0.8376, 0.0526], ["Ga", 0.0002, 0.3348, 0.053], ["N", 0.0, 0.5, 0.0644], ["N", 0.1667, 0.8333, 0.0644], ["N", 0.0, 0.0, 0.0644], ["N", 0.1667, 0.3333, 0.0644], ["N", 0.3333, 0.6667, 0.0644], ["N", 0.3333, 0.1667, 0.0644], ["N", 0.5, 0.5, 0.0644], ["N", 0.6667, 0.8333, 0.0644], ["N", 0.5, 0.0, 0.0644], ["N", 0.6667, 0.3333, 0.0644], ["N", 0.8333, 0.6667, 0.0644], ["N", 0.8333, 0.1667, 0.0644], ["Ga", 0.0, 0.5, 0.1034], ["Ga", 0.1667, 0.8333, 0.1034], ["Ga", 0.0, 0.0, 0.1034], ["Ga", 0.1667, 0.3333, 0.1034], ["Ga", 0.3333, 0.6667, 0.1034], ["Ga", 0.3333, 0.1667, 0.1034], ["Ga", 0.5, 0.5, 0.1034], ["Ga", 0.6667, 0.8333, 0.1034], ["Ga", 0.5, 0.0, 0.1034], ["Ga", 0.6667, 0.3333, 0.1034], ["Ga", 0.8333, 0.6667, 0.1034], ["Ga", 0.8333, 0.1667, 0.1034], ["N", 0.1667, 0.6667, 0.1161], ["N", 0.3333, 1.0, 0.1161], ["N", 0.1667, 0.1667, 0.1161], ["N", 0.3333, 0.5, 0.1161], ["N", 0.5, 0.8333, 0.1161], ["N", 0.5, 0.3333, 0.1161], ["N", 0.6667, 0.6667, 0.1161], ["N", 0.8333, 1.0, 0.1161], ["N", 0.6667, 0.1667, 0.1161], ["N", 0.8333, 0.5, 0.1161], ["N", 0.0, 0.8333, 0.1161], ["N", 1.0, 0.3333, 0.1161], ["Ga", 0.1667, 0.6667, 0.1551], ["Ga", 0.3333, 1.0, 0.1551], ["Ga", 0.1667, 0.1667, 0.1551], ["Ga", 0.3333, 0.5, 0.1551], ["Ga", 0.5, 0.8333, 0.1551], ["Ga", 0.5, 0.3333, 0.1551], ["Ga", 0.6667, 0.6667, 0.1551], ["Ga", 0.8333, 1.0, 0.1551], ["Ga", 0.6667, 0.1667, 0.1551], ["Ga", 0.8333, 0.5, 0.1551], ["Ga", 0.0, 0.8333, 0.1551], ["Ga", 1.0, 0.3333, 0.1551], ["N", 0.0, 0.5, 0.1678], ["N", 0.1667, 0.8333, 0.1678], ["N", 0.0, 0.0, 0.1678], ["N", 0.1667, 0.3333, 0.1678], ["N", 0.3333, 0.6667, 0.1678], ["N", 0.3333, 0.1667, 0.1678], ["N", 0.5, 0.5, 0.1678], ["N", 0.6667, 0.8333, 0.1678], ["N", 0.5, 0.0, 0.1678], ["N", 0.6667, 0.3333, 0.1678], ["N", 0.8333, 0.6667, 0.1678], ["N", 0.8333, 0.1667, 0.1678], ["Ga", 0.0, 0.5, 0.2068], ["Ga", 0.1667, 0.8333, 0.2068], ["Ga", 0.0, 0.0, 0.2068], ["Ga", 0.1667, 0.3333, 0.2068], ["Ga", 0.3333, 0.6667, 0.2068], ["Ga", 0.3333, 0.1667, 0.2068], ["Ga", 0.5, 0.5, 0.2068], ["Ga", 0.6667, 0.8333, 0.2068], ["Ga", 0.5, 0.0, 0.2068], ["Ga", 0.6667, 0.3333, 0.2068], ["Ga", 0.8333, 0.6667, 0.2068], ["Ga", 0.8333, 0.1667, 0.2068], ["N", 0.1667, 0.6667, 0.2195], ["N", 0.3333, 1.0, 0.2195], ["N", 0.1667, 0.1667, 0.2195], ["N", 0.3333, 0.5, 0.2195], ["N", 0.5, 0.8333, 0.2195], ["N", 0.5, 0.3333, 0.2195], ["N", 0.6667, 0.6667, 0.2195], ["N", 0.8333, 1.0, 0.2195], ["N", 0.6667, 0.1667, 0.2195], ["N", 0.8333, 0.5, 0.2195], ["N", 0.0, 0.8333, 0.2195], ["N", 1.0, 0.3333, 0.2195], ["H", 0.3333, 1.0, 0.2398], ["H", 0.1667, 0.1667, 0.2398], ["H", 0.3333, 0.5, 0.2398], ["H", 0.5, 0.8333, 0.2398], ["H", 0.6667, 0.6667, 0.2398], ["H", 0.6667, 0.1667, 0.2398], ["H", 0.8333, 0.5, 0.2398], ["H", 0.0, 0.8333, 0.2398], ["H", 1.0, 0.3333, 0.2398], ["N", 0.8896, 0.8971, 0.9633], ["O", 0.9024, 0.7809, 0.8255], ["Ti", 0.5377, 0.1019, 0.8405], ["Ca", 0.6575, 0.4576, 0.7646], ["Ca", 0.8683, 0.3445, 0.9422], ["Ca", 0.3228, 0.8274, 0.7908], ["Ca", 0.5404, 0.6765, 0.8259], ["O", 0.565, 0.5783, 0.7368], ["N", 0.4679, 0.9773, 0.6492], ["Ti", 0.6151, 0.1344, 0.6239], ["Ca", 0.2001, 0.516, 0.8495], ["Ca", 0.3573, 0.8292, 0.8751], ["O", 0.3776, 0.3253, 0.6503], ["Ca", 0.0885, 0.9266, 0.9139], ["N", 0.3266, 0.6659, 0.5957], ["Ti", 0.0894, 0.7779, 0.6726], ["O", 0.3369, 0.9656, 0.7569], ["Ca", 0.5194, 0.3541, 0.615], ["Ca", 0.7787, 0.4677, 0.6822], ["N", 0.5126, 0.0111, 0.5965], ["O", 0.8323, 0.4686, 0.7931], ["O", 0.6767, 0.6489, 0.8586], ["N", 0.4289, 0.7016, 0.7775], ["N", 0.9242, 0.367, 0.6971], ["N", 0.3406, 0.9971, 0.9131], ["Ca", 0.9093, 0.8544, 0.7822], ["O", 0.4843, 0.5453, 0.9651], ["O", 0.0366, 0.1043, 0.9179], ["O", 0.0306, 0.5319, 0.9636], ["O", 0.9031, 0.4827, 0.853], ["O", 0.8562, 0.6665, 0.5961], ["O", 0.6833, 0.6407, 0.9269], ["Ca", 0.0838, 0.0317, 0.7016], ["O", 0.3697, 0.939, 0.8325], ["Ca", 0.8879, 0.6392, 0.9493], ["Ca", 0.9667, 0.2471, 0.607], ["N", 0.9989, 0.2197, 0.9684], ["O", 0.7157, 0.3921, 0.9633], ["Ti", 0.437, 0.889, 0.6832], ["Ti", 0.3269, 0.5167, 0.6088], ["N", 0.1563, 0.627, 0.8889], ["N", 0.2421, 0.7665, 0.6917], ["Ca", 0.9007, 0.3411, 0.8204], ["Ca", 0.2312, 0.2798, 0.9363], ["O", 0.7117, 0.3814, 0.7271], ["Ca", 0.5249, 0.8294, 0.6202], ["N", 0.7448, 0.8785, 0.9632], ["O", 0.3302, 0.1481, 0.5987], ["O", 0.6794, 0.1396, 0.8182], ["Ca", 0.5107, 0.5955, 0.8897], ["Ca", 0.861, 0.4953, 0.6179], ["Ca", 0.2024, 0.6781, 0.935], ["Ti", 0.4297, 0.4885, 0.6682], ["N", 0.9749, 0.7825, 0.6978], ["O", 0.5081, 0.2509, 0.8437], ["O", 0.2202, 0.4139, 0.7571], ["Ti", 0.0142, 0.1111, 0.8297], ["N", 0.3416, 0.1859, 0.9594], ["O", 0.9958, 0.4534, 0.5944], ["Ti", 0.9805, 0.5971, 0.8831], ["Ca", 0.3573, 0.3556, 0.7324], ["Ca", 0.8574, 0.8377, 0.6173], ["O", 0.7635, 0.113, 0.6293], ["O", 0.8853, 0.516, 0.9147], ["Ca", 0.3252, 0.6351, 0.7239], ["N", 0.0336, 0.5559, 0.7464], ["O", 0.0686, 0.2904, 0.6464], ["Ti", 0.2727, 0.5235, 0.7874], ["Ca", 0.4872, 0.1596, 0.7336], ["O", 0.0442, 0.2736, 0.8465], ["Ca", 0.4301, 0.1592, 0.6707], ["Ca", 0.5691, 0.9905, 0.921], ["Ca", 0.4449, 0.2031, 0.8878], ["Ca", 0.9168, 0.1544, 0.8844], ["O", 0.7317, 0.8831, 0.7552], ["O", 0.7994, 0.126, 0.9237], ["O", 0.9862, 0.6047, 0.6553], ["N", 0.898, 0.9911, 0.8556], ["O", 0.6759, 0.3095, 0.5958], ["O", 0.483, 0.5137, 0.5947], ["Ca", 0.2945, 0.9335, 0.6163], ["Ca", 0.7589, 0.5402, 0.8285], ["O", 0.0026, 0.0344, 0.5969], ["Ti", 0.0179, 0.5954, 0.7818], ["O", 0.8647, 0.0031, 0.6949], ["O", 0.3372, 0.4696, 0.8168], ["O", 0.1624, 0.0834, 0.8154], ["N", 0.4, 0.2406, 0.7708], ["Ca", 0.7297, 0.7531, 0.7024], ["N", 0.1006, 0.0353, 0.7506], ["N", 0.1532, 0.8441, 0.9575], ["O", 0.4882, 0.9959, 0.9619], ["O", 0.6884, 0.8327, 0.5956], ["O", 0.5295, 0.8015, 0.6989], ["O", 0.3854, 0.5886, 0.644], ["O", 0.1932, 0.3416, 0.5939], ["O", 0.5662, 0.0681, 0.8747], ["Ca", 0.8737, 0.1753, 0.6696], ["O", 0.314, 0.472, 0.6959], ["O", 0.6171, 0.568, 0.6737], ["O", 0.1557, 0.9511, 0.6515], ["N", 0.6666, 0.6421, 0.7904], ["O", 0.8234, 0.1994, 0.7496], ["O", 0.4191, 0.6808, 0.8601], ["O", 0.408, 0.3673, 0.9061], ["Ca", 0.3736, 0.2902, 0.814], ["Ti", 0.9058, 0.0678, 0.9453], ["Ca", 0.7158, 0.0432, 0.7826], ["Ca", 0.1258, 0.7953, 0.7335], ["Ca", 0.126, 0.4949, 0.6696], ["Ti", 0.2411, 0.0551, 0.7723], ["O", 0.3345, 0.1815, 0.7068], ["Ca", 0.176, 0.1669, 0.6273], ["Ti", 0.8826, 0.3802, 0.7311], ["O", 0.4929, 0.7515, 0.9231], ["Ti", 0.3319, 0.0121, 0.9495], ["Ti", 0.8588, 0.8041, 0.8589], ["Ti", 0.5978, 0.7107, 0.9456], ["O", 0.6417, 0.2978, 0.6475], ["N", 0.0929, 0.792, 0.785], ["O", 0.9248, 0.105, 0.7985], ["Ca", 0.1282, 0.8675, 0.8312], ["Ca", 0.029, 0.1985, 0.7583], ["N", 0.1376, 0.5537, 0.804], ["Ca", 0.5443, 0.4002, 0.9429], ["Ca", 0.7047, 0.0095, 0.7196], ["O", 0.5348, 0.0528, 0.7022], ["N", 0.9951, 0.7825, 0.8775], ["Ti", 0.5937, 0.6992, 0.7643]]}, "structure_after_r2scan": {"lattice_angstrom": [[9.567, 5.524, 0.0], [-9.567, 5.524, 0.0], [0.0, 0.0, 50.244]], "sites_fractional": [["Ga", 0.9982, 0.4916, 0.5601], ["Ga", 0.1638, 0.83, 0.5504], ["Ga", 0.0025, 0.0072, 0.5607], ["Ga", 0.1746, 0.333, 0.5579], ["Ga", 0.3353, 0.6688, 0.5593], ["Ga", 0.3318, 0.1604, 0.5619], ["Ga", 0.5009, 0.5016, 0.5581], ["Ga", 0.6684, 0.8283, 0.561], ["Ga", 0.5036, 0.9963, 0.5607], ["Ga", 0.6681, 0.327, 0.5598], ["Ga", 0.8337, 0.6612, 0.5604], ["Ga", 0.8306, 0.1621, 0.5494], ["N", 0.163, 0.6613, 0.5457], ["N", 0.3345, 0.9974, 0.5461], ["N", 0.1708, 0.1648, 0.546], ["N", 0.3347, 0.5016, 0.5449], ["N", 0.5041, 0.832, 0.546], ["N", 0.499, 0.3291, 0.5475], ["N", 0.6702, 0.6642, 0.546], ["N", 0.8333, 0.9955, 0.5454], ["N", 0.6644, 0.1632, 0.5444], ["N", 0.8339, 0.4954, 0.5462], ["N", 0.9978, 0.8357, 0.5465], ["N", 0.0037, 0.3282, 0.545], ["Ga", 0.1666, 0.6637, 0.5063], ["Ga", 0.336, 0.0026, 0.5067], ["Ga", 0.1677, 0.1663, 0.5074], ["Ga", 0.3341, 0.5006, 0.5067], ["Ga", 0.5012, 0.8333, 0.5077], ["Ga", 0.4995, 0.3328, 0.5081], ["Ga", 0.6669, 0.6663, 0.5075], ["Ga", 0.8328, 0.9962, 0.5063], ["Ga", 0.6639, 0.1666, 0.5058], ["Ga", 0.833, 0.4994, 0.5076], ["Ga", 0.9969, 0.8335, 0.5067], ["Ga", 0.0029, 0.335, 0.506], ["N", 0.0, 0.5, 0.494], ["N", 0.1667, 0.8333, 0.494], ["N", 0.0, 0.0, 0.494], ["N", 0.1667, 0.3333, 0.494], ["N", 0.3333, 0.6667, 0.494], ["N", 0.3333, 0.1667, 0.494], ["N", 0.5, 0.5, 0.494], ["N", 0.6667, 0.8333, 0.494], ["N", 0.5, 0.0, 0.494], ["N", 0.6667, 0.3333, 0.494], ["N", 0.8333, 0.6667, 0.494], ["N", 0.8333, 0.1667, 0.494], ["Ga", 0.0, 0.5, 0.455], ["Ga", 0.1667, 0.8333, 0.455], ["Ga", 0.0, 0.0, 0.455], ["Ga", 0.1667, 0.3333, 0.455], ["Ga", 0.3333, 0.6667, 0.455], ["Ga", 0.3333, 0.1667, 0.455], ["Ga", 0.5, 0.5, 0.455], ["Ga", 0.6667, 0.8333, 0.455], ["Ga", 0.5, 0.0, 0.455], ["Ga", 0.6667, 0.3333, 0.455], ["Ga", 0.8333, 0.6667, 0.455], ["Ga", 0.8333, 0.1667, 0.455], ["N", 0.1667, 0.6667, 0.4423], ["N", 0.3333, 1.0, 0.4423], ["N", 0.1667, 0.1667, 0.4423], ["N", 0.3333, 0.5, 0.4423], ["N", 0.5, 0.8333, 0.4423], ["N", 0.5, 0.3333, 0.4423], ["N", 0.6667, 0.6667, 0.4423], ["N", 0.8333, 1.0, 0.4423], ["N", 0.6667, 0.1667, 0.4423], ["N", 0.8333, 0.5, 0.4423], ["N", 0.0, 0.8333, 0.4423], ["N", 1.0, 0.3333, 0.4423], ["Ga", 0.1667, 0.6667, 0.4034], ["Ga", 0.3333, 1.0, 0.4034], ["Ga", 0.1667, 0.1667, 0.4034], ["Ga", 0.3333, 0.5, 0.4034], ["Ga", 0.5, 0.8333, 0.4034], ["Ga", 0.5, 0.3333, 0.4034], ["Ga", 0.6667, 0.6667, 0.4034], ["Ga", 0.8333, 1.0, 0.4034], ["Ga", 0.6667, 0.1667, 0.4034], ["Ga", 0.8333, 0.5, 0.4034], ["Ga", 0.0, 0.8333, 0.4034], ["Ga", 1.0, 0.3333, 0.4034], ["N", 0.0, 0.5, 0.3906], ["N", 0.1667, 0.8333, 0.3906], ["N", 0.0, 0.0, 0.3906], ["N", 0.1667, 0.3333, 0.3906], ["N", 0.3333, 0.6667, 0.3906], ["N", 0.3333, 0.1667, 0.3906], ["N", 0.5, 0.5, 0.3906], ["N", 0.6667, 0.8333, 0.3906], ["N", 0.5, 0.0, 0.3906], ["N", 0.6667, 0.3333, 0.3906], ["N", 0.8333, 0.6667, 0.3906], ["N", 0.8333, 0.1667, 0.3906], ["Ga", 0.0, 0.5, 0.3517], ["Ga", 0.1667, 0.8333, 0.3517], ["Ga", 0.0, 0.0, 0.3517], ["Ga", 0.1667, 0.3333, 0.3517], ["Ga", 0.3333, 0.6667, 0.3517], ["Ga", 0.3333, 0.1667, 0.3517], ["Ga", 0.5, 0.5, 0.3517], ["Ga", 0.6667, 0.8333, 0.3517], ["Ga", 0.5, 0.0, 0.3517], ["Ga", 0.6667, 0.3333, 0.3517], ["Ga", 0.8333, 0.6667, 0.3517], ["Ga", 0.8333, 0.1667, 0.3517], ["N", 0.1667, 0.6667, 0.3389], ["N", 0.3333, 1.0, 0.3389], ["N", 0.1667, 0.1667, 0.3389], ["N", 0.3333, 0.5, 0.3389], ["N", 0.5, 0.8333, 0.3389], ["N", 0.5, 0.3333, 0.3389], ["N", 0.6667, 0.6667, 0.3389], ["N", 0.8333, 1.0, 0.3389], ["N", 0.6667, 0.1667, 0.3389], ["N", 0.8333, 0.5, 0.3389], ["N", 0.0, 0.8333, 0.3389], ["N", 1.0, 0.3333, 0.3389], ["H", 0.3333, 1.0, 0.3186], ["H", 0.1667, 0.1667, 0.3186], ["H", 0.3333, 0.5, 0.3186], ["H", 0.5, 0.8333, 0.3186], ["H", 0.6667, 0.6667, 0.3186], ["H", 0.6667, 0.1667, 0.3186], ["H", 0.8333, 0.5, 0.3186], ["H", 0.0, 0.8333, 0.3186], ["H", 1.0, 0.3333, 0.3186], ["Ga", 0.0077, 0.5124, 0.9998], ["Ga", 0.1642, 0.8342, 0.9966], ["Ga", 0.9863, 0.9884, 0.9981], ["Ga", 0.1443, 0.3208, 0.0006], ["Ga", 0.3328, 0.6662, 0.9934], ["Ga", 0.3322, 0.1713, 0.9972], ["Ga", 0.4901, 0.4997, 0.0011], ["Ga", 0.6699, 0.8439, 0.0008], ["Ga", 0.5004, 0.0009, 0.9988], ["Ga", 0.6701, 0.3402, 0.9992], ["Ga", 0.8305, 0.671, 0.0096], ["Ga", 0.8492, 0.1744, 0.0011], ["N", 0.1713, 0.6758, 0.0123], ["N", 0.3335, 0.0038, 0.0113], ["N", 0.1581, 0.1589, 0.0112], ["N", 0.3196, 0.4907, 0.0119], ["N", 0.5009, 0.8359, 0.012], ["N", 0.501, 0.3367, 0.0121], ["N", 0.661, 0.6694, 0.0133], ["N", 0.8346, 0.0039, 0.0144], ["N", 0.6729, 0.1709, 0.0103], ["N", 0.8358, 0.5051, 0.0136], ["N", 0.0016, 0.8354, 0.0136], ["N", 0.9977, 0.3453, 0.0151], ["Ga", 0.1686, 0.6689, 0.0505], ["Ga", 0.333, 0.0002, 0.0503], ["Ga", 0.1662, 0.1658, 0.0507], ["Ga", 0.3299, 0.4994, 0.0508], ["Ga", 0.4985, 0.833, 0.0507], ["Ga", 0.4993, 0.3329, 0.051], ["Ga", 0.6631, 0.6669, 0.0528], ["Ga", 0.8339, 0.0005, 0.0523], ["Ga", 0.6672, 0.1662, 0.0506], ["Ga", 0.8344, 0.4981, 0.0526], ["Ga", 0.0046, 0.8369, 0.0524], ["Ga", 0.0004, 0.3354, 0.0528], ["N", 0.0, 0.5, 0.0644], ["N", 0.1667, 0.8333, 0.0644], ["N", 0.0, 0.0, 0.0644], ["N", 0.1667, 0.3333, 0.0644], ["N", 0.3333, 0.6667, 0.0644], ["N", 0.3333, 0.1667, 0.0644], ["N", 0.5, 0.5, 0.0644], ["N", 0.6667, 0.8333, 0.0644], ["N", 0.5, 0.0, 0.0644], ["N", 0.6667, 0.3333, 0.0644], ["N", 0.8333, 0.6667, 0.0644], ["N", 0.8333, 0.1667, 0.0644], ["Ga", 0.0, 0.5, 0.1034], ["Ga", 0.1667, 0.8333, 0.1034], ["Ga", 0.0, 0.0, 0.1034], ["Ga", 0.1667, 0.3333, 0.1034], ["Ga", 0.3333, 0.6667, 0.1034], ["Ga", 0.3333, 0.1667, 0.1034], ["Ga", 0.5, 0.5, 0.1034], ["Ga", 0.6667, 0.8333, 0.1034], ["Ga", 0.5, 0.0, 0.1034], ["Ga", 0.6667, 0.3333, 0.1034], ["Ga", 0.8333, 0.6667, 0.1034], ["Ga", 0.8333, 0.1667, 0.1034], ["N", 0.1667, 0.6667, 0.1161], ["N", 0.3333, 1.0, 0.1161], ["N", 0.1667, 0.1667, 0.1161], ["N", 0.3333, 0.5, 0.1161], ["N", 0.5, 0.8333, 0.1161], ["N", 0.5, 0.3333, 0.1161], ["N", 0.6667, 0.6667, 0.1161], ["N", 0.8333, 1.0, 0.1161], ["N", 0.6667, 0.1667, 0.1161], ["N", 0.8333, 0.5, 0.1161], ["N", 0.0, 0.8333, 0.1161], ["N", 1.0, 0.3333, 0.1161], ["Ga", 0.1667, 0.6667, 0.1551], ["Ga", 0.3333, 1.0, 0.1551], ["Ga", 0.1667, 0.1667, 0.1551], ["Ga", 0.3333, 0.5, 0.1551], ["Ga", 0.5, 0.8333, 0.1551], ["Ga", 0.5, 0.3333, 0.1551], ["Ga", 0.6667, 0.6667, 0.1551], ["Ga", 0.8333, 1.0, 0.1551], ["Ga", 0.6667, 0.1667, 0.1551], ["Ga", 0.8333, 0.5, 0.1551], ["Ga", 0.0, 0.8333, 0.1551], ["Ga", 1.0, 0.3333, 0.1551], ["N", 0.0, 0.5, 0.1678], ["N", 0.1667, 0.8333, 0.1678], ["N", 0.0, 0.0, 0.1678], ["N", 0.1667, 0.3333, 0.1678], ["N", 0.3333, 0.6667, 0.1678], ["N", 0.3333, 0.1667, 0.1678], ["N", 0.5, 0.5, 0.1678], ["N", 0.6667, 0.8333, 0.1678], ["N", 0.5, 0.0, 0.1678], ["N", 0.6667, 0.3333, 0.1678], ["N", 0.8333, 0.6667, 0.1678], ["N", 0.8333, 0.1667, 0.1678], ["Ga", 0.0, 0.5, 0.2068], ["Ga", 0.1667, 0.8333, 0.2068], ["Ga", 0.0, 0.0, 0.2068], ["Ga", 0.1667, 0.3333, 0.2068], ["Ga", 0.3333, 0.6667, 0.2068], ["Ga", 0.3333, 0.1667, 0.2068], ["Ga", 0.5, 0.5, 0.2068], ["Ga", 0.6667, 0.8333, 0.2068], ["Ga", 0.5, 0.0, 0.2068], ["Ga", 0.6667, 0.3333, 0.2068], ["Ga", 0.8333, 0.6667, 0.2068], ["Ga", 0.8333, 0.1667, 0.2068], ["N", 0.1667, 0.6667, 0.2195], ["N", 0.3333, 1.0, 0.2195], ["N", 0.1667, 0.1667, 0.2195], ["N", 0.3333, 0.5, 0.2195], ["N", 0.5, 0.8333, 0.2195], ["N", 0.5, 0.3333, 0.2195], ["N", 0.6667, 0.6667, 0.2195], ["N", 0.8333, 1.0, 0.2195], ["N", 0.6667, 0.1667, 0.2195], ["N", 0.8333, 0.5, 0.2195], ["N", 0.0, 0.8333, 0.2195], ["N", 1.0, 0.3333, 0.2195], ["H", 0.3333, 1.0, 0.2398], ["H", 0.1667, 0.1667, 0.2398], ["H", 0.3333, 0.5, 0.2398], ["H", 0.5, 0.8333, 0.2398], ["H", 0.6667, 0.6667, 0.2398], ["H", 0.6667, 0.1667, 0.2398], ["H", 0.8333, 0.5, 0.2398], ["H", 0.0, 0.8333, 0.2398], ["H", 1.0, 0.3333, 0.2398], ["N", 0.8812, 0.8893, 0.9633], ["O", 0.8811, 0.7769, 0.8278], ["Ti", 0.5065, 0.0715, 0.8412], ["Ca", 0.6296, 0.4302, 0.7657], ["Ca", 0.8568, 0.3362, 0.9421], ["Ca", 0.2901, 0.8006, 0.7919], ["Ca", 0.512, 0.6551, 0.827], ["O", 0.523, 0.5551, 0.7376], ["N", 0.4581, 0.976, 0.6498], ["Ti", 0.6055, 0.1266, 0.6247], ["Ca", 0.1683, 0.4946, 0.8497], ["Ca", 0.3296, 0.8028, 0.878], ["O", 0.3654, 0.3043, 0.6513], ["Ca", 0.0787, 0.9177, 0.9155], ["N", 0.3293, 0.6658, 0.5964], ["Ti", 0.0657, 0.7555, 0.6714], ["O", 0.3009, 0.9371, 0.758], ["Ca", 0.5072, 0.341, 0.6157], ["Ca", 0.7681, 0.4569, 0.6839], ["N", 0.5064, 0.0041, 0.597], ["O", 0.8006, 0.4424, 0.7949], ["O", 0.6548, 0.6369, 0.8592], ["N", 0.4082, 0.6838, 0.7792], ["N", 0.8929, 0.3324, 0.6987], ["N", 0.3254, 0.9866, 0.9133], ["Ca", 0.8833, 0.8348, 0.7835], ["O", 0.4882, 0.5259, 0.9644], ["O", 0.0355, 0.1019, 0.9199], ["O", 0.0104, 0.5269, 0.9631], ["O", 0.8886, 0.468, 0.8531], ["O", 0.8614, 0.664, 0.596], ["O", 0.668, 0.641, 0.9256], ["Ca", 0.0605, 0.009, 0.7038], ["O", 0.3383, 0.9075, 0.834], ["Ca", 0.8772, 0.6266, 0.9486], ["Ca", 0.9598, 0.2387, 0.6081], ["N", 0.989, 0.2143, 0.9691], ["O", 0.7087, 0.3871, 0.964], ["Ti", 0.4184, 0.8738, 0.6831], ["Ti", 0.3285, 0.5149, 0.6091], ["N", 0.1254, 0.5945, 0.893], ["N", 0.2244, 0.7551, 0.6909], ["Ca", 0.8642, 0.3128, 0.8216], ["Ca", 0.2314, 0.2841, 0.938], ["O", 0.6767, 0.3502, 0.7277], ["Ca", 0.5319, 0.8306, 0.6208], ["N", 0.7367, 0.8688, 0.963], ["O", 0.321, 0.1391, 0.5985], ["O", 0.6476, 0.1091, 0.8185], ["Ca", 0.4904, 0.5838, 0.8906], ["Ca", 0.8513, 0.4856, 0.6185], ["Ca", 0.2064, 0.6709, 0.9396], ["Ti", 0.4121, 0.4661, 0.6692], ["N", 0.9516, 0.7577, 0.6972], ["O", 0.4764, 0.2202, 0.8441], ["O", 0.1944, 0.3885, 0.7585], ["Ti", 0.9858, 0.0816, 0.8309], ["N", 0.3406, 0.1837, 0.9594], ["O", 0.9855, 0.4433, 0.5945], ["Ti", 0.9524, 0.57, 0.8849], ["Ca", 0.324, 0.3241, 0.7333], ["Ca", 0.8742, 0.8382, 0.6183], ["O", 0.7516, 0.1009, 0.6294], ["O", 0.8334, 0.4826, 0.9136], ["Ca", 0.3357, 0.6205, 0.7243], ["N", 0.9879, 0.5273, 0.7469], ["O", 0.0539, 0.2715, 0.6479], ["Ti", 0.2499, 0.5013, 0.7881], ["Ca", 0.4548, 0.1282, 0.7358], ["O", 0.0181, 0.2506, 0.8447], ["Ca", 0.4417, 0.1618, 0.6741], ["Ca", 0.5625, 0.9819, 0.9207], ["Ca", 0.4291, 0.1907, 0.8881], ["Ca", 0.9239, 0.1567, 0.8866], ["O", 0.7053, 0.8568, 0.7544], ["O", 0.7929, 0.1173, 0.9237], ["O", 0.9686, 0.5757, 0.6571], ["N", 0.8928, 0.9794, 0.8609], ["O", 0.6669, 0.3055, 0.5959], ["O", 0.4804, 0.5048, 0.5948], ["Ca", 0.2855, 0.9207, 0.617], ["Ca", 0.7442, 0.5357, 0.829], ["O", 0.9981, 0.0373, 0.5964], ["Ti", 0.9849, 0.5679, 0.7827], ["O", 0.8432, 0.979, 0.6949], ["O", 0.3113, 0.4468, 0.8174], ["O", 0.1377, 0.0624, 0.816], ["N", 0.3719, 0.2148, 0.7717], ["Ca", 0.7121, 0.7364, 0.7028], ["N", 0.0739, 0.0181, 0.7516], ["N", 0.1493, 0.8423, 0.9584], ["O", 0.488, 0.0004, 0.9615], ["O", 0.6927, 0.8269, 0.5964], ["O", 0.5134, 0.7861, 0.6974], ["O", 0.3838, 0.575, 0.6443], ["O", 0.189, 0.3408, 0.5948], ["O", 0.5409, 0.0438, 0.875], ["Ca", 0.8557, 0.1516, 0.6698], ["O", 0.2912, 0.4488, 0.696], ["O", 0.5949, 0.5384, 0.6771], ["O", 0.1057, 0.9048, 0.6457], ["N", 0.644, 0.6187, 0.7914], ["O", 0.7945, 0.1736, 0.7521], ["O", 0.3873, 0.6557, 0.8607], ["O", 0.3945, 0.357, 0.9056], ["Ca", 0.3486, 0.2674, 0.815], ["Ti", 0.899, 0.0618, 0.9461], ["Ca", 0.6808, 0.0088, 0.7835], ["Ca", 0.0982, 0.7655, 0.7337], ["Ca", 0.1016, 0.4696, 0.6732], ["Ti", 0.2113, 0.0324, 0.7734], ["O", 0.3089, 0.1544, 0.7072], ["Ca", 0.167, 0.1556, 0.628], ["Ti", 0.8465, 0.3483, 0.7324], ["O", 0.4781, 0.7427, 0.9224], ["Ti", 0.3269, 0.0084, 0.9497], ["Ti", 0.839, 0.7882, 0.862], ["Ti", 0.5792, 0.7009, 0.9462], ["O", 0.6374, 0.2912, 0.6475], ["N", 0.0593, 0.763, 0.7867], ["O", 0.8838, 0.0552, 0.8003], ["Ca", 0.1033, 0.8472, 0.8327], ["Ca", 0.0009, 0.177, 0.7617], ["N", 0.1117, 0.5295, 0.8035], ["Ca", 0.5494, 0.3965, 0.9399], ["Ca", 0.6878, 0.9943, 0.72], ["O", 0.5111, 0.0302, 0.704], ["N", 0.9743, 0.7588, 0.8794], ["Ti", 0.5694, 0.677, 0.7656]]}, "definitions": "The barrier for holes is the channel's valence edge less the insulator's, and that for electrons is the insulator's conduction edge less the channel's. By our own rule, the glass's valence edge passes over one filled level for every 20 anions, which in oxides usually puts it 0.2 to 0.7 eV under the highest, and with nitrogen can put it further. Its conduction edge passes over up to as many empty levels that are spread over fewer than ten atoms.", "run_times": ["r²SCAN and HSE06 on the channel's crystal (4 atoms): 11 s on 16 vCPUs (Intel Xeon).", "melt, quench and vibrations of the glass with PET-MAD, 6 runs (113 atoms): 1,078 to 2,360 s each on 4 vCPUs (AMD EPYC, Intel Xeon).", "r²SCAN relaxation of the glass in the DFT code, 6 runs (113 atoms): 235 to 1,041 s each on 16 vCPUs (Intel Xeon).", "levels of the glass in the DFT code, once with HSE06 and twice with dielectric-dependent PBE0, 6 runs (113 atoms): 518 to 811 s each on 16 vCPUs (Intel Xeon).", "melt and quench of the insulator on the channel with PET-MAD, 10 runs (297 atoms): 573 to 1,589 s each on 16 vCPUs (AMD EPYC, Intel Xeon).", "r²SCAN relaxation of the stack in the DFT code, 10 runs (387 atoms): 512 to 1,452 s each on 16 vCPUs (Intel Xeon)."]}